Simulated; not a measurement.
{"formula": "Ba4Ga4SnSe12", "space_group": "P-42_1c", "property": "relaxed structure and ground state", "method": {"name": "optB88-vdW", "program": "VASP 6.6.1", "in_general": "The crystal is relaxed with density functional theory in VASP, a plane-wave PAW code, using optB88-vdW, a nonlocal van der Waals functional, with spin. DFT starts from a learned potential's guess (PET-MAD or PET-OMat) where that lies near the starting structure, and from the starting structure too where the guess goes far. A few collinear magnetic orders are tried wherever a moment survives, and the relaxation keeps the starting symmetry unless such an order lowers it. All this is at 0 K, for perfectly ordered crystals, without zero-point energy, spin–orbit coupling or a Hubbard U. VASP gives the energies, forces and stresses, and our own optimiser moves the atoms and the cell, with the stress corrected for the finite cutoff."}, "structure": {"cell": {"a": 13.796, "c": 6.511}, "sites": [["Ba", "8e", 0.0199, 0.307, 0.4525], ["Ga", "8e", 0.143, 0.7562, 0.9476], ["Sn", "2a", 0, 0, 0], ["Se", "8e", 0.0131, 0.6409, 0.9551], ["Se", "8e", 0.0922, 0.8948, 0.7358], ["Se", "8e", 0.1945, 0.7955, 0.2977]], "relaxed_in": "optB88-vdW", "starting_structure": "a measured one from the Crystallography Open Database", "before_relaxation": {"space_group": "P-42_1c", "cell": {"a": 13.607, "c": 6.509}, "sites": [["Ba", "8e", 0.0213, 0.3015, 0.4539], ["Ga", "8e", 0.1412, 0.7594, 0.9468], ["Sn", "2a", 0, 0, 0], ["Se", "8e", 0.0125, 0.6402, 0.9571], ["Se", "8e", 0.0877, 0.899, 0.7508], ["Se", "8e", 0.1962, 0.793, 0.2931]]}}, "values": {"volume_Å3_per_atom": 29.51, "density_g_per_cm3": 5.08, "formation_energy_eV_per_atom": -1.232, "band_gap_eV": 1.23, "least_direct_gap_eV": 1.23, "magnetic_order": "none"}, "measured": ["Measured at 153 K: a = 13.607 Å and c = 6.509 Å (Yin et al., Dalton Transactions, 2014; COD 7033349). The relaxed volume is 2.8% larger. In the measured cell, the relaxed fractional coordinates put every atom within 0.13 Å of its measured place. One Sn atom's 4 nearest Se in the measured crystal lie at a mean of 2.44 Å, and in the relaxed one the same atoms lie at a mean of 2.59 Å. Either the calculation or the measurement may be at fault, since published coordinates are often much less sure than the cell."], "notes_on_the_results": {"notes": ["Relaxed Ba₄Ga₄SnSe₁₂: space group P-42_1c, 42 atoms in the primitive cell, 29.51 Å³ per atom, 5.08 g/cm³", "Neighbours: Ba has 8 Se at 3.30 to 3.68 Å [1 more Se at 4.27 Å]. Ga has 4 Se at 2.40 to 2.47 Å [GaSe₄ tetrahedron, angles 101 to 116°]. Sn has 4 Se at 2.59 Å [SnSe₄ tetrahedron, angles 97 to 116°]. Se1 has 1 Ga at 2.40 Å and 4 Ba at 3.30 to 3.38 Å. Se2 has 1 Ga at 2.46 Å, 1 Sn at 2.59 Å (Ga–Se–Sn 102°) and 2 Ba at 3.42 and 3.68 Å. Se3 has 2 Ga at 2.45 and 2.47 Å (106° apart) and 2 Ba at 3.40 and 3.43 Å. The shortest Ba–Ga distance is 3.87 Å, Ga–Sn 3.91 Å and Ga–Ga 3.93 Å.", "Formation energy: −1.232 eV per atom, from bcc Ba (space group Im-3m), α-Ga (space group Cmce), grey Sn (space group Fd-3m) and trigonal Se (space group P3_121).", "Magnetism: no moments survive from a start with parallel spins.", "Band gap (optB88-vdW): 1.23 eV, direct, at Γ."]}, "run_times": {"this_calculation": ["The learned potential PET-MAD, first guess at the structure, which DFT may not use (42 atoms): 18 s on 4 vCPUs (AMD EPYC).", "VASP, optB88-vdW single point, 2 runs (42 atoms): 4.8 min (4 k-points, spin-polarised, light settings) and 9.1 min (24 k-points) on 32 vCPUs.", "The learned potential PET-OMat, finite-difference Hessian to precondition DFT's relaxation (42 atoms): 12 s on 4 vCPUs (Intel Xeon).", "VASP, optB88-vdW relaxation (42 atoms, 4 k-points, 4 steps): 11 min on 32 vCPUs (Intel Xeon).", "VASP, optB88-vdW single point with band energies (42 atoms, 8 k-points, bands at 51 k-points): 37 min on 32 vCPUs (Intel Xeon).", "Together these used 33 vCPU-hours."]}}